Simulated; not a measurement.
{"formula": "TiO2", "space_group": "P4_2/mnm", "property": "point defect", "of": {"defect": "Rh on Ti's site"}, "method": {"name": "r²SCAN supercell at one k-point, searched from several starting structures in PBEsol, corrected for its size, and set against HSE06's band edges", "program": "VASP 6.6.1, with our DFT code for the band edges and the permittivity, and pydefect 0.10.1 for the correction", "known_error": "Twenty-nine levels of Ti to Cu, nearly all in tetrahedral semiconductors, were 0.2 eV from measured ones on average, but both in gaps of over 3.5 eV were 0.8 too high; formation energies were 0.5 eV off for Schottky and Frenkel pairs, nearly all in halides, and a like calculation of neutral oxygen vacancies was 0.8 eV off; those tests had no 4d or 5d guest."}, "notes": ["Charges from +3 to −3 were calculated, in a supercell of 78 atoms whose images lie 9.7 Å apart. There, at one mean-value k-point, away from Γ, VASP relaxed 30 defect structures with PBEsol, and then, with r²SCAN, the best at each charge that the defect held. A relaxation stops, often at its first step in the second functional, once it is predicted to gain under 4 meV more in the first or 8 meV in the second, and that gain is counted. One that runs out of steps may have up to 50 meV left. The size correction (after Kumagai and Oba) uses a static permittivity of over 200.", "Where Rh has a partly filled d or f shell, its levels are less sure, since r²SCAN misplaces such a shell.", "The remaining notes are on the crystal's structure and ground state.", "A real form can lie above another if it is made at high pressure or temperature. DFT can also misrank two forms, as r²SCAN puts rutile above anatase, and hcp Co above bcc.", "The gap in r²SCAN is typically 20 to 30% too narrow, by our tests."], "caution": "Some of these results are doubtful; see the notes after them.", "structure": {"cell": {"a": 4.597, "c": 2.954}, "sites": [["Ti", "2a", 0, 0, 0], ["O", "4f", 0.3046, 0.3046, 0]], "relaxed_in": "r²SCAN", "starting_structure": "a measured one from the Crystallography Open Database"}, "values": {"host_band_gap_eV": 3.38, "stable_charges": [1, 0, -1, -2], "further_charges_may_be_stable": true, "transition_levels": [{"charges": "+1/0", "above_valence_band_eV": 1.05, "below_conduction_band_eV": 2.33}, {"charges": "0/-1", "above_valence_band_eV": 1.32, "below_conduction_band_eV": 2.06}, {"charges": "-1/-2", "above_valence_band_eV": 2.89, "below_conduction_band_eV": 0.49}], "formation_energy_with_fermi_level_at_valence_band_top_eV": {"+1": -0.45, "0": 0.59, "-1": 1.91, "-2": 4.8, "-3": 8.95}, "formation_energy_with_fermi_level_in_mid_gap_eV": 0.22, "growth_for_these_energies": {"favours_the_defect": "most", "chemical_potentials_from_elements_at_0_K_eV": {"Rh": -0.34, "Ti": -7.4}, "in_equilibrium_with": ["solid RhO₂ from the Materials Project"]}, "unpaired_electrons": {"+1": 2, "0": 1, "-1": 0, "-2": 1}, "capture_of_a_carrier": {"charge_before": 0, "captures": "electron", "zero_phonon_line_eV": 2.06, "relaxation_energy_eV": 0.52, "mean_phonon_energy_meV": 80, "huang_rhys_factor": 6.5, "classical_barrier_to_nonradiative_capture_eV": 1.14, "emission_peak_if_radiative_eV": 1.54, "emission_width_at_300_K_eV": 0.5}}, "ground_state": {"method": "r²SCAN", "program": "our DFT code", "energy_above_hull_meV_per_atom": 14, "magnetic_order": "none"}, "notes_on_the_results": {"notes": ["Aligned by the mean electrostatic potential, HSE06's valence-band top lies 0.62 eV below r²SCAN's, and its conduction-band bottom 0.57 eV above r²SCAN's, whose gap is 2.19 eV with the supercell's settings. Unless it is said below, a deep level stays put while those edges move, so its depth changes by that edge's shift.", "With r²SCAN, VASP also ran the states that are stable or nearly so in a larger supercell, of 192 atoms whose images lie 13.0 Å apart, but at a charge of +3, a carrier that was held in the first cell didn't stay localised there. So they all keep the first cell's energies, of which that state's is less sure than usual.", "At a charge of −1, it has 6 O at 2.02 Å, where Ti had 6 O at 1.95 to 1.98 Å. At a charge of −2, with one unpaired electron and 75% of the atoms' spin on one Rh and four Ti, it has 6 O at 2.03 Å, where Ti had 6 O at 1.95 to 1.98 Å. At a charge of 0, with one unpaired electron and 63% of the atoms' spin on one Rh, it has 6 O at 1.96 to 2.01 Å, where Ti had 6 O at 1.95 to 1.98 Å. At a charge of +1, with two unpaired electrons and 54% of the atoms' spin on one Rh, it has 6 O at 1.92 to 1.97 Å, where Ti had 6 O at 1.95 to 1.98 Å. At a charge of +3, it has 6 O at 1.89 to 1.94 Å, where Ti had 6 O at 1.95 to 1.98 Å.", "At a charge of 0 the defect can capture an electron from the conduction-band bottom, which frees 2.06 eV. The atoms then move, by 0.7 amu^½ Å in mass-weighted distance, and give 0.52 eV to phonons, so the emission peaks at 1.54 eV. Of that relaxation, 0.28 eV is the correction for the cell's size, mostly for the ions' polarisation beyond it. The motion and its forces are only those within the cell. By the forces that set off that motion, the phonons' mean energy is 80 meV, and so the Huang–Rhys factor is 6.5. That makes the band 0.48 eV wide at half its height in the cold, and 0.50 eV at 300 K. The two states' parabolas cross 1.1 eV up, which is the classical barrier to capture without light. Any error in HSE06's gap passes into these energies. Stiff modes rule the phonons' mean energy, so the Huang–Rhys factor is a lower bound. This isn't the light of a transition within Rh's own d or f shells, which wasn't calculated. In our tests in GaN, this method's emission peaks were 0.15 to 0.9 eV too low.", "These further numbers aren't settled. A state at a charge of +2 isn't counted, since some of the charge is in a band. If it is counted, then by r²SCAN's own states, at +3, +2, +1, 0, −1, −2 and −3, the metastable (+3/+2) lies 0.96 eV above the valence-band top. A carrier in a wide orbital is counted from its band edge there, and moves with it from r²SCAN to HSE06. The energy of so spread a hole depends on the cell. At its one k-point, the perfect crystal's highest filled level lies 0.13 eV below the valence-band top.", "At a charge of +3, but for the move of the valence-band top to HSE06's, holes are bound hardly more deeply than in the perfect crystal, if at all, and may lie on the host. So that charge isn't counted. Whether a charge more positive than +1 is stable isn't known, since that turns on an energy that this method can't give.", "These numbers aren't settled, and are only for information. With the Fermi level at the valence-band top, the formation energy came out at −1.33 eV at a charge of +3. Counted from the valence-band top, the runs put the level (+3/+1) at 0.44 eV.", "O₂ is taken as no richer than at 1000 K and 1 bar, and all else is at 0 K. With the Fermi level less than 0.45 eV above the valence-band top, or less than 1.47 eV below the conduction-band bottom, its energy is below zero, so it would form until it had pushed the Fermi level back.", "At a charge of −3, where it isn't stable, the last carriers may be the band's own, which only so small a cell holds near the defect. The level (−1/−2) lies inside r²SCAN's own conduction band, and would leave the gap if it moved with that edge to HSE06's. No charge more positive than +3 was calculated, though it may reach one, so a level may be missing, and the formation energy too high. Each charge's spin was chosen at a k-point that splits degenerate levels, and in PBEsol unless another came close there, so a higher one may be the true one. Only the nearest neighbours are listed, so longer bonds may be left out. In such a compound of Ti, HSE06's gap may be too wide as well as too narrow, and the levels' depths err with it. The edges' error also passes into the formation energies of charged states, and of those with a shallow or localised carrier.", "The functionals r²SCAN and DD-RSH-CAM agree that this defect can turn positive (a donor level) or negative (an acceptor level), and that it is stable at a charge of +1, 0, −1 and −2. A level counts here however deep it is, and needn't dope the crystal. Further charges may be stable in each. The defect has no settled list of charges in HSE06. Of the levels that can be compared, (+1/0) differs most: r²SCAN, HSE06 and DD-RSH-CAM put it 31%, 23% and 22% of the way up their gaps, and differ by 9% of the gap. Levels that aren't settled in HSE06 are left out of this comparison, and the functionals may differ more on those. These results aren't independent: each hybrid starts from r²SCAN's structures and spins and tries no other charge, and r²SCAN takes HSE06's band edges.", "Across a series of dopants on Ti's site in this crystal, r²SCAN, HSE06 and DD-RSH-CAM mostly agree on the trend of the levels that all three give as values. Among 10 dopants, 41 pairs of those levels have the same charges and lie at least 5% of the gap apart in some functional, and all three put 37 of these pairs in the same order. That leaves out any level that one of them doesn't settle, on which they may agree less. On whether a dopant can turn positive, negative, both or neither anywhere in the gap, they agree for 12 of the 13 whose stable charges all three give.", "The remaining notes are on the crystal's structure and ground state.", "The crystal lies 14 meV per atom above another structure of this formula, a measured one (COD 7206075) in space group I4_1/amd."]}, "run_times": {"this_property": ["Our DFT code, r²SCAN single point (6 atoms, 144 k-points): 5 s on 4 vCPUs (AMD EPYC).", "Our DFT code, HSE06 single point with band energies (6 atoms, 200 k-points, bands at 3 k-points): 17 s on 16 vCPUs (AMD EPYC).", "Our DFT code, r²SCAN single point with band energies (6 atoms, 490 k-points, bands at 4 k-points): 9 s on 4 vCPUs (Intel Xeon).", "Our DFT code, r²SCAN DFPT Γ-point phonons, permittivity and Born charges with their ground state (6 atoms, 216 k-points, further k-points of its own for the field's response): 23 s on 4 vCPUs (AMD EPYC).", "Our DFT code, r²SCAN DFPT Γ-point phonons with their ground state (6 atoms, 882 k-points): 14 s on 16 vCPUs (AMD EPYC).", "pydefect, finite-size charge corrections, 40 runs: 1 to 4 s each on 4 vCPUs (AMD EPYC), summing to 99 s.", "Its runs, timed or not, include those on the perfect crystal, and any on an element, but not those behind its hull of competing phases."]}}